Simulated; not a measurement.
{"formula": "Ba4GaSbO8", "space_group": "Cmmm", "property": "vacancy", "of": {"defect": "Sb vacancy", "charge": 0}, "method": {"name": "r²SCAN supercell, relaxed in a fixed cell", "program": "dft", "known_error": "In 25 pure metals the vacancy's energy was 0.3 eV from the measured one on average and up to 1.1 eV off, and five vacancies other than O's in compounds with a gap were 0.2 to 1.1 eV too low; no alloy or metallic compound was checked, and of magnetic compounds only two oxides, whose O vacancies were 0.3 and 0.9 eV too high."}, "notes": ["It is in a supercell of 84 atoms that repeats every 11.6 Å.", "In the compound the chemical potential of Sb is at most its element's, and wherever it is lower, the vacancy costs less by as much.", "Only the neutral defect was calculated, though in a crystal with a gap a charged one may cost less.", "The values leave out spin–orbit coupling.", "The remaining notes are on the crystal's structure and ground state.", "The gap in r²SCAN is typically 20 to 30% too narrow, by our tests."], "caution": "Some of these results are doubtful; see the notes after them.", "values": {"formation_energy_with_its_atom_put_in_its_element_eV": 9.85, "the_same_with_no_atom_moved_eV": 12.87, "element_as": "rhombohedral Sb (space group R-3m)", "change_of_net_moment_muB": 1.0}, "structure": {"cell": {"a": 5.8, "b": 13.136, "c": 5.794}, "sites": [["Ba", "4i", 0, 0.3535, 0], ["Ba", "4j", 0, 0.1435, 0.5], ["Ga", "2a", 0, 0, 0], ["Sb", "2c", 0.5, 0, 0.5], ["O", "4i", 0, 0.1468, 0], ["O", "4j", 0, 0.347, 0.5], ["O", "8o", 0.2566, 0, 0.2563]], "relaxed_in": "r²SCAN", "starting_structure": "a calculated one, made by putting other elements into a structure from the Materials Project or the Crystallography Open Database and relaxing it with the learned potential PET-OMat"}, "ground_state": {"method": "r²SCAN", "program": "dft", "energy_above_hull_meV_per_atom": 0, "magnetic_order": "none"}, "notes_on_the_results": {"notes": ["Relaxing moves the nearest atoms: 6 O by between 0.97 Å inwards and 0.33 Å outwards. That counts only the distance from the site, and the whole move is up to 1.59 Å. The distances that shorten by 0.4 Å or more, to under 3.6 Å, are 2 O–O from 2.83 to 1.42 Å, 1 Ba–O from 4.91 to 3.37 Å, 1 Ba–O from 4.93 to 3.54 Å, 1 O–O from 2.83 to 2.34 Å and 1 O–O from 3.99 to 2.97 Å.", "The crystal's gap in r²SCAN is 3.37 eV, and the vacancy leaves 1.0 electrons in it, about 0.4 eV above the valence band, and 1.0 empty states in it, about 0.6 eV above the valence band. Further filled levels lie up to about 0.2 eV above the valence band.", "Many real oxides, nitrides and halides trap a hole on one or two anions beside a cation's vacancy, and a functional without exact exchange tends to spread it. So such a vacancy's empty levels may lie much deeper in the gap, and nothing here shows that it is a shallow acceptor.", "A learned potential (PET-OMat) gave DFT its first guess. It also pushed the atoms around this vacancy to look for other minima, and the lowest that it reached in that way led DFT to the form that counts. Such a search can miss a still lower one. Seven further starting structures for DFT had a new bond or two between the vacancy's anions, or one anion moved into the empty site. Those gave no clearly lower form. Also relaxed: the same site from a starting structure with bonded anions, 0.13 eV higher (its largest move is O's 1.65 Å, its shortest new contact is O–O at 1.44 Å and its highest filled level lies about 0.4 eV above the valence band); the same site from a starting structure with bonded anions, 0.50 eV higher (its largest move is O's 0.77 Å, its shortest new contact is O–O at 1.34 Å and its highest filled level lies about 0.3 eV above the valence band); the same site from a starting structure with bonded anions, 0.65 eV higher (its largest move is O's 0.77 Å, its shortest new contact is O–O at 1.34 Å and its highest filled level lies about 0.3 eV above the valence band); the same site from a starting structure with an anion in the empty site, 0.84 eV higher; the same site from a starting structure with bonded anions, 0.93 eV higher; the same site from a starting structure with bonded anions, 1.11 eV higher; the same site from the undistorted crystal, 1.77 eV higher."]}, "run_times": {"this_property": ["The learned potential PET-OMat, relaxations of a supercell with a vacancy (83 atoms, 1 defect position): 57 s on 16 vCPUs (Intel Xeon).", "r²SCAN relaxation in a fixed cell, 19 runs (8 k-points): from 36 s (83 atoms, spin-polarised, 5 steps) to 3.0 min (83 atoms, 20 steps) on 16 vCPUs (AMD EPYC), summing to 29 min.", "r²SCAN single point, 23 runs (83 atoms, spin-polarised): from 32 s (8 k-points) to 2.9 min (16 k-points) on 16 vCPUs (AMD EPYC), summing to 27 min.", "r²SCAN single point, 2 runs (14 atoms): 9 s (48 k-points) and 12 s (96 k-points) on 4 vCPUs (AMD EPYC).", "Together these used 15 vCPU-hours.", "Its runs, timed or not, include those on the perfect crystal, but not any shared ones behind its element's energy."]}}